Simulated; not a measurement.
{"series": "Br, at the dangling bond that H127 leaves in a stack of SiO₂ on Si(110), and in stacks of the same bonding, by the channel's share of Ge", "what_changes": "the channel's share of Ge", "about": "These values are gathered from the members' own records, and the series may have further members that aren't given here. A pair of members is compared in the methods that have both. The methods disagree on it if two put it in opposite orders, each by more than any stated margin, and it's otherwise too close to tell if one is within that margin. Signs are counted likewise. A percentage is null where the mean size is within the margin. Agreement between methods doesn't show that they're right.", "quantities": [{"quantity": "the binding energy against the free atoms or radicals, in eV, with the Fermi level at mid-gap in the material that each member names", "methods_and_checks": [{"for": ["0%: a dangling bond on Si, backed by three O, with Si"], "about": "Plane-wave PAW DFT, with waves that fade out about a cutoff of 510 eV and end at 561, the one k-point (¼, ¼, ¼) and 0.01 eV of Gaussian smearing. The meta-GGA r²SCAN and the screened hybrid HSE06 each relaxed all the atoms, at a fixed lattice. The learned potential PET-MAD proposed the forms. Each defect is in its lowest held charge, and a group such as OH is whole unless a note says otherwise. A layer's band edges are calculated apart, in the same functional on a k-mesh, and lined up by the potential at its inner atoms. They are the bulk material's, and lack a thin layer's confinement, though a monolayer's are those of the lone sheet. A crystal's have r²SCAN's shift from spin–orbit coupling, which nothing else has, and a glass's lie in the tails of its bands. Against 10 measured activation energies of H₂'s reaction with dangling bonds and of the H's loss, with zero-point terms, HSE06 was 0.35 eV off on average (16% of their size). That missed our marks, but beat predicting no change between like cases. The others' mean misses were: HISS 0.36 eV (17%), r²SCAN 0.39 eV (18%). At the Si and Ge of a channel, its barriers counted from H₂ in the gas were on average 0.33 eV too low (21%), and its energies to free an H atom 0.48 eV too high (18%). Some of the measured barriers count from H₂ dissolved in the oxide, which could move that first error by 0.1 eV (6%) either way. Those are all in Si, SiGe, SiC or SiO₂, and no other material's, passivant's or step's energy was checked. r²SCAN's anharmonic X–H stretches were on average 2.6% from 12 measured ones, some of them on free surfaces. That failed our check, as it did no better between like cases than predicting no change. Against 10 measured levels of dangling bonds at Si and SiC under SiO₂, HSE06 was 0.58 eV off on average (28% of the gap). That failed our check, as it did no better between like cases than predicting no change. On Si its +1/0 levels were on average 0.31 eV too low (28%), and its 0/−1 levels 0.13 eV too high (12%). On SiC those of a C adatom over a second-layer C, which may not be the measured centre, were 2.01 eV too high (62%). Against 46 measured levels of main-group defects in bulk crystals, placed in the middle of such stacks' channels, HSE06 gave a value for 43, and was 0.13 eV off on average (7% of the gap). That missed our marks, but beat predicting no change between like cases. Against 24 measured levels of transition metals placed likewise, HSE06 was 0.18 eV off on average (13% of the gap). That passed our check. Against 9 measured levels in insulators, which are less surely assigned, HSE06 gave a value for 7, and was 0.54 eV off on average (8% of the insulator's calculated gap), mostly too low. That missed our marks, but beat predicting no change between like cases. Against 36 measured valence offsets at insulators, HSE06 was 0.73 eV off on average (36% of their size), mostly too low. That missed our marks, but beat predicting no change between like cases. HSE06's isotropic hyperfine couplings were a median of 22% from 9 measured ones. That missed our marks, but beat predicting no change between like cases. For SiO₂ on Si(110), the HSE06 barrier for holes from Si into amorphous SiO₂, as a mean over its interfaces, is 0.91 eV (20%) under the median of 4 laboratories' measurements. For SiO₂ on Si(110), the HSE06 barrier for electrons from the valence edge of Si into amorphous SiO₂, as a mean over its interfaces, is 0.33 eV (8%) under the median of 2 laboratories' measurements."}, {"for": ["25%: a dangling bond on Si, backed by three O, with Si₀.₇₅Ge₀.₂₅"], "about": "Plane-wave PAW DFT, with waves that fade out about a cutoff of 510 eV and end at 561, the one k-point (¼, ¼, ¼) and 0.01 eV of Gaussian smearing. The meta-GGA r²SCAN and the screened hybrid HSE06 each relaxed all the atoms, at a fixed lattice. The learned potential PET-MAD proposed the forms. Each defect is in its lowest held charge, and a group such as OH is whole unless a note says otherwise. A layer's band edges are calculated apart, in the same functional on a k-mesh, and lined up by the potential at its inner atoms. They are the bulk material's, and lack a thin layer's confinement, though a monolayer's are those of the lone sheet. A crystal's have r²SCAN's shift from spin–orbit coupling, which nothing else has, and a glass's lie in the tails of its bands. Against 10 measured activation energies of H₂'s reaction with dangling bonds and of the H's loss, with zero-point terms, HSE06 was 0.35 eV off on average (16% of their size). That missed our marks, but beat predicting no change between like cases. The others' mean misses were: HISS 0.36 eV (17%), r²SCAN 0.39 eV (18%). At the Si and Ge of a channel, its barriers counted from H₂ in the gas were on average 0.33 eV too low (21%), and its energies to free an H atom 0.48 eV too high (18%). Some of the measured barriers count from H₂ dissolved in the oxide, which could move that first error by 0.1 eV (6%) either way. Those are all in Si, SiGe, SiC or SiO₂, and no other material's, passivant's or step's energy was checked. r²SCAN's anharmonic X–H stretches were on average 2.6% from 12 measured ones, some of them on free surfaces. That failed our check, as it did no better between like cases than predicting no change. Against 10 measured levels of dangling bonds at Si and SiC under SiO₂, HSE06 was 0.58 eV off on average (28% of the gap). That failed our check, as it did no better between like cases than predicting no change. On Si its +1/0 levels were on average 0.31 eV too low (28%), and its 0/−1 levels 0.13 eV too high (12%). On SiC those of a C adatom over a second-layer C, which may not be the measured centre, were 2.01 eV too high (62%). Against 46 measured levels of main-group defects in bulk crystals, placed in the middle of such stacks' channels, HSE06 gave a value for 43, and was 0.13 eV off on average (7% of the gap). That missed our marks, but beat predicting no change between like cases. Against 24 measured levels of transition metals placed likewise, HSE06 was 0.18 eV off on average (13% of the gap). That passed our check. Against 9 measured levels in insulators, which are less surely assigned, HSE06 gave a value for 7, and was 0.54 eV off on average (8% of the insulator's calculated gap), mostly too low. That missed our marks, but beat predicting no change between like cases. Against 36 measured valence offsets at insulators, HSE06 was 0.73 eV off on average (36% of their size), mostly too low. That missed our marks, but beat predicting no change between like cases. HSE06's isotropic hyperfine couplings were a median of 22% from 9 measured ones. That missed our marks, but beat predicting no change between like cases."}], "members": [{"member": "0%: a dangling bond on Si, backed by three O, with Si", "note": "At mid-gap HSE06 has the charge +1 when bare, and 0 with the passivant. The stack was built round an H atom at this site, so a larger passivant may have less room than one that was there as the insulator grew.", "HSE06": 3.48, "HISS": 3.51, "r²SCAN": 3.8}, {"member": "25%: a dangling bond on Si, backed by three O, with Si₀.₇₅Ge₀.₂₅", "note": "At mid-gap HSE06 has the charge +1 when bare, and 0 with the passivant. The stack was built round an H atom at this site, so a larger passivant may have less room than one that was there as the insulator grew. Bare: In r²SCAN the search found a lower electronic state for charge −1, whose energy is given without a relaxation of its own.", "HSE06": 3.64, "HISS": 3.68, "r²SCAN": 3.94}], "agreement": {"margin": 0.05, "all methods": {"on_each_member's_sign": {"agree": 2, "disagree": 0}, "on_each_pair's_order": {"agree": 1, "disagree": 0}}, "HISS against HSE06": {"on_each_member's_sign": {"agree": 2, "disagree": 0}, "on_each_pair's_order": {"agree": 1, "disagree": 0}, "mean_difference": 0.035, "mean_absolute_difference_as_percent_of_the_mean_size": 1.0, "mean_absolute_difference_in_changes_between_members_as_percent_of_their_mean_size": 6.3}, "r²SCAN against HSE06": {"on_each_member's_sign": {"agree": 2, "disagree": 0}, "on_each_pair's_order": {"agree": 1, "disagree": 0}, "mean_difference": 0.31, "mean_absolute_difference_as_percent_of_the_mean_size": 8.7, "mean_absolute_difference_in_changes_between_members_as_percent_of_their_mean_size": 12.5}}}, {"quantity": "the energy that passivation takes up, in eV, with atoms exchanged with their elements and the Fermi level at mid-gap in the material that each member names", "methods_and_checks": [{"for": ["0%: a dangling bond on Si, backed by three O, with Si"], "about": "Plane-wave PAW DFT, with waves that fade out about a cutoff of 510 eV and end at 561, the one k-point (¼, ¼, ¼) and 0.01 eV of Gaussian smearing. The meta-GGA r²SCAN and the screened hybrid HSE06 each relaxed all the atoms, at a fixed lattice. The learned potential PET-MAD proposed the forms. Each defect is in its lowest held charge, and a group such as OH is whole unless a note says otherwise. A layer's band edges are calculated apart, in the same functional on a k-mesh, and lined up by the potential at its inner atoms. They are the bulk material's, and lack a thin layer's confinement, though a monolayer's are those of the lone sheet. A crystal's have r²SCAN's shift from spin–orbit coupling, which nothing else has, and a glass's lie in the tails of its bands. Against 10 measured activation energies of H₂'s reaction with dangling bonds and of the H's loss, with zero-point terms, HSE06 was 0.35 eV off on average (16% of their size). That missed our marks, but beat predicting no change between like cases. The others' mean misses were: HISS 0.36 eV (17%), r²SCAN 0.39 eV (18%). At the Si and Ge of a channel, its barriers counted from H₂ in the gas were on average 0.33 eV too low (21%), and its energies to free an H atom 0.48 eV too high (18%). Some of the measured barriers count from H₂ dissolved in the oxide, which could move that first error by 0.1 eV (6%) either way. Those are all in Si, SiGe, SiC or SiO₂, and no other material's, passivant's or step's energy was checked. r²SCAN's anharmonic X–H stretches were on average 2.6% from 12 measured ones, some of them on free surfaces. That failed our check, as it did no better between like cases than predicting no change. Against 10 measured levels of dangling bonds at Si and SiC under SiO₂, HSE06 was 0.58 eV off on average (28% of the gap). That failed our check, as it did no better between like cases than predicting no change. On Si its +1/0 levels were on average 0.31 eV too low (28%), and its 0/−1 levels 0.13 eV too high (12%). On SiC those of a C adatom over a second-layer C, which may not be the measured centre, were 2.01 eV too high (62%). Against 46 measured levels of main-group defects in bulk crystals, placed in the middle of such stacks' channels, HSE06 gave a value for 43, and was 0.13 eV off on average (7% of the gap). That missed our marks, but beat predicting no change between like cases. Against 24 measured levels of transition metals placed likewise, HSE06 was 0.18 eV off on average (13% of the gap). That passed our check. Against 9 measured levels in insulators, which are less surely assigned, HSE06 gave a value for 7, and was 0.54 eV off on average (8% of the insulator's calculated gap), mostly too low. That missed our marks, but beat predicting no change between like cases. Against 36 measured valence offsets at insulators, HSE06 was 0.73 eV off on average (36% of their size), mostly too low. That missed our marks, but beat predicting no change between like cases. HSE06's isotropic hyperfine couplings were a median of 22% from 9 measured ones. That missed our marks, but beat predicting no change between like cases. For SiO₂ on Si(110), the HSE06 barrier for holes from Si into amorphous SiO₂, as a mean over its interfaces, is 0.91 eV (20%) under the median of 4 laboratories' measurements. For SiO₂ on Si(110), the HSE06 barrier for electrons from the valence edge of Si into amorphous SiO₂, as a mean over its interfaces, is 0.33 eV (8%) under the median of 2 laboratories' measurements."}, {"for": ["25%: a dangling bond on Si, backed by three O, with Si₀.₇₅Ge₀.₂₅"], "about": "Plane-wave PAW DFT, with waves that fade out about a cutoff of 510 eV and end at 561, the one k-point (¼, ¼, ¼) and 0.01 eV of Gaussian smearing. The meta-GGA r²SCAN and the screened hybrid HSE06 each relaxed all the atoms, at a fixed lattice. The learned potential PET-MAD proposed the forms. Each defect is in its lowest held charge, and a group such as OH is whole unless a note says otherwise. A layer's band edges are calculated apart, in the same functional on a k-mesh, and lined up by the potential at its inner atoms. They are the bulk material's, and lack a thin layer's confinement, though a monolayer's are those of the lone sheet. A crystal's have r²SCAN's shift from spin–orbit coupling, which nothing else has, and a glass's lie in the tails of its bands. Against 10 measured activation energies of H₂'s reaction with dangling bonds and of the H's loss, with zero-point terms, HSE06 was 0.35 eV off on average (16% of their size). That missed our marks, but beat predicting no change between like cases. The others' mean misses were: HISS 0.36 eV (17%), r²SCAN 0.39 eV (18%). At the Si and Ge of a channel, its barriers counted from H₂ in the gas were on average 0.33 eV too low (21%), and its energies to free an H atom 0.48 eV too high (18%). Some of the measured barriers count from H₂ dissolved in the oxide, which could move that first error by 0.1 eV (6%) either way. Those are all in Si, SiGe, SiC or SiO₂, and no other material's, passivant's or step's energy was checked. r²SCAN's anharmonic X–H stretches were on average 2.6% from 12 measured ones, some of them on free surfaces. That failed our check, as it did no better between like cases than predicting no change. Against 10 measured levels of dangling bonds at Si and SiC under SiO₂, HSE06 was 0.58 eV off on average (28% of the gap). That failed our check, as it did no better between like cases than predicting no change. On Si its +1/0 levels were on average 0.31 eV too low (28%), and its 0/−1 levels 0.13 eV too high (12%). On SiC those of a C adatom over a second-layer C, which may not be the measured centre, were 2.01 eV too high (62%). Against 46 measured levels of main-group defects in bulk crystals, placed in the middle of such stacks' channels, HSE06 gave a value for 43, and was 0.13 eV off on average (7% of the gap). That missed our marks, but beat predicting no change between like cases. Against 24 measured levels of transition metals placed likewise, HSE06 was 0.18 eV off on average (13% of the gap). That passed our check. Against 9 measured levels in insulators, which are less surely assigned, HSE06 gave a value for 7, and was 0.54 eV off on average (8% of the insulator's calculated gap), mostly too low. That missed our marks, but beat predicting no change between like cases. Against 36 measured valence offsets at insulators, HSE06 was 0.73 eV off on average (36% of their size), mostly too low. That missed our marks, but beat predicting no change between like cases. HSE06's isotropic hyperfine couplings were a median of 22% from 9 measured ones. That missed our marks, but beat predicting no change between like cases."}], "members": [{"member": "0%: a dangling bond on Si, backed by three O, with Si", "note": "At mid-gap HSE06 has the charge +1 when bare, and 0 with the passivant. The stack was built round an H atom at this site, so a larger passivant may have less room than one that was there as the insulator grew.", "HSE06": -2.35, "HISS": -2.44, "r²SCAN": -2.65}, {"member": "25%: a dangling bond on Si, backed by three O, with Si₀.₇₅Ge₀.₂₅", "note": "At mid-gap HSE06 has the charge +1 when bare, and 0 with the passivant. The stack was built round an H atom at this site, so a larger passivant may have less room than one that was there as the insulator grew. Bare: In r²SCAN the search found a lower electronic state for charge −1, whose energy is given without a relaxation of its own.", "HSE06": -2.5, "HISS": -2.62, "r²SCAN": -2.79}], "agreement": {"margin": 0.05, "all methods": {"on_each_member's_sign": {"agree": 2, "disagree": 0}, "on_each_pair's_order": {"agree": 1, "disagree": 0}}, "HISS against HSE06": {"on_each_member's_sign": {"agree": 2, "disagree": 0}, "on_each_pair's_order": {"agree": 1, "disagree": 0}, "mean_difference": -0.105, "mean_absolute_difference_as_percent_of_the_mean_size": 4.3, "mean_absolute_difference_in_changes_between_members_as_percent_of_their_mean_size": 20.0}, "r²SCAN against HSE06": {"on_each_member's_sign": {"agree": 2, "disagree": 0}, "on_each_pair's_order": {"agree": 1, "disagree": 0}, "mean_difference": -0.295, "mean_absolute_difference_as_percent_of_the_mean_size": 12.2, "mean_absolute_difference_in_changes_between_members_as_percent_of_their_mean_size": 6.7}}}]}